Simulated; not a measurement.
{"property": "binding energies and charge levels of a defect pair", "host": "α-Al₂O₃", "formula": "Al2O3", "space_group": "R-3c", "defect": "C on a site of Al next to F on a site of O", "symbol": "C_Al–F_O", "method": "The defects' values and the gaps are calculated by DFT, and not measured. The main ones are the hybrid HSE06's, with PBE0's and r²SCAN's beside them where those were obtained. The program is the DFT code, a plane-wave PAW code, at 420 eV, with one mean-value k-point in each supercell. In every functional the cell is held at r²SCAN's lattice, and the host's sites and the distances between them are r²SCAN's. At each charge r²SCAN relaxed many starts in the small cell (sites, bonds made or broken, spins and random moves), and the best of those in the main cell. HSE06 then relaxed the best few at the charges that might be stable, with further starts where a carrier might settle on one atom. PBE0, whose gap is wider, relaxed HSE06's lowest states again. Charged cells have Kumagai and Oba's correction (Phys. Rev. B 89, 195205), by our own code, with the static permittivity. Band edges are the perfect crystal's in the same functional, a hybrid's from a coarse mesh plus r²SCAN's change to a fine one, and they aren't shifted to the measured gap. As a check of the size, r²SCAN's lowest structures were relaxed again in the large cell. There is no spin–orbit coupling, dispersion term or vibrational energy. Each run's spin is collinear and fixed. Open shells with no net spin were tried only on dangling bonds in a covalent crystal, or where some moments had turned over by themselves. Holes on separate anions were mostly tried only with parallel spins, so their net spin is undecided.", "known_error": "Against 60 measured levels of pairs, most of them in Si and none a deep one in an oxide, this method's HSE06 missed by 0.09 eV on average and by at most 0.42, so close levels or spins may be in the wrong order, and 14 of the 60 came out metastable or at or beyond a band's edge. Against 18 measured binding energies HSE06 missed by 0.21 eV on average and by at most 0.74, nearly always binding too strongly. Other functionals' values weren't checked against measurements. Levels in wide-gap oxides and nitrides are probably less sure, since they move with the share of exact exchange. The large cell moved about 95% of r²SCAN's levels and bindings by 0.09 eV or less, though it tends to move a layered host's further. Searching 61 defects again, with three times the random moves, found a lower state in HSE06 for 5 of them, by 0.2 to 0.5 eV, and at 7 of 183 stable charges.", "definitions": "The two parts are nearest neighbours of their kinds of site, except where an atom has left its site and joins them, and an interstitial lies beside its partner or on an atom beside it. A binding energy is the separate parts' energy less the pair's, so it's positive where they attract. At a fixed charge the parts share it in the cheapest way that their counted states allow, which may leave a hole (h⁺) or an electron (e⁻) to the crystal. At a given Fermi level each has its own stable charge, and electrons come and go at that level. A neutral defect is the lowest of its neutral state and its charged ones with their carriers given to the crystal, at the band's edge or self-trapped. Each charge has the lowest sites, shape and spin that were found for it, so a level may join states on unlike sites. Levels are thermodynamic. Stable charges, structures and unlabelled values are HSE06's. A level at or just beyond an edge is of a localised state, and may lie inside the real gap, above all where HSE06's is too narrow. Another functional's values are for the same charges, from its own valence band, and may lie outside its own gap. They're left out where no such state was obtained in it, or its lowest isn't counted. A state isn't counted if a carrier has over 30% of its weight spread on the far half of the atoms, so shallow, hydrogen-like levels are missing, and such a donor or acceptor shows as charged across the gap. Nor is one in which the host breaks down at an extreme charge, by joining its anions with more holes than the parts bring or by further atoms leaving their sites, though most that have a milder charge's shape do count, as do most pairs with v_O at +2. Such states weren't searched in full. A state's energy is its cell's less the perfect cell's, with its electrons exchanged at the valence band's top and no reservoir for its atoms. Its nearest atoms are in Å from its middle. An atom's moment is the spin in its share of the cell, which can be a neighbour's dangling bond's. A small v is a vacancy.", "notes_with_values_in_HSE06_unless_they_name_another_method": ["Some of these results are doubtful; see the notes after them."], "band_gap_eV": {"HSE06": 8.11, "PBE0": 8.86, "r2SCAN": 7.14}, "binding_energies": {"at_fixed_charge": [{"reaction": "C_Al(+2) + F_O(+1) → C_Al–F_O(+3)", "binding_eV": {"HSE06": 0.19, "PBE0": 0.19, "r2SCAN": 0.19, "r2SCAN_in_the_large_cell": 0.18}}, {"reaction": "C_Al(+1) + F_O(+1) → C_Al–F_O(+2)", "binding_eV": {"HSE06": 0.56, "PBE0": 0.55, "r2SCAN": 0.56, "r2SCAN_in_the_large_cell": 0.57}}, {"reaction": "C_Al(0) + F_O(+1) → C_Al–F_O(+1)", "binding_eV": {"HSE06": 0.93, "PBE0": 0.92, "r2SCAN": 0.91, "r2SCAN_in_the_large_cell": 0.92}}, {"reaction": "C_Al(-1) + F_O(+1) → C_Al–F_O(0)", "binding_eV": {"HSE06": 1.23, "PBE0": 1.23, "r2SCAN": 1.24, "r2SCAN_in_the_large_cell": 1.24}}, {"reaction": "C_Al(-3) + F_O(0) → C_Al–F_O(-3)", "binding_eV": {"HSE06": 5.18, "PBE0": 5.18, "r2SCAN": 5.18, "r2SCAN_in_the_large_cell": 5.22}}, {"reaction": "C_Al(-3) + F_O(-1) → C_Al–F_O(-4)", "binding_eV": {"HSE06": 5.6, "PBE0": 5.59, "r2SCAN": 5.59, "r2SCAN_in_the_large_cell": 5.6}}], "by_fermi_level_in_HSE06": [{"fermi_level": "the valence band's top", "reaction": "C_Al(+3) + F_O(+1) + e⁻ → C_Al–F_O(+3)", "binding_eV": {"HSE06": -0.07}}, {"fermi_level": "mid-gap", "reaction": "C_Al(+1) + F_O(+1) → C_Al–F_O(+2)", "binding_eV": {"HSE06": 0.56}}, {"fermi_level": "the conduction band's bottom", "reaction": "C_Al(-3) + F_O(-1) → C_Al–F_O(-4)", "binding_eV": {"HSE06": 5.6}}], "between_neutral_defects_in_HSE06": {"binding_eV": {"HSE06": 4.25}, "with_their_carriers_in_the_crystal": []}}, "stable_charges_in_HSE06": [3, 2, 1, 0, -3, -4], "charge_transition_levels": [{"transition": "(+3/+2)", "above_valence_band_eV": {"HSE06": 0.23, "PBE0": 0.61, "r2SCAN": -0.37, "r2SCAN_in_the_large_cell": -0.37}, "below_conduction_band_in_HSE06_eV": 7.87}, {"transition": "(+2/+1)", "above_valence_band_eV": {"HSE06": 4.38, "PBE0": 4.77, "r2SCAN": 3.44, "r2SCAN_in_the_large_cell": 3.42}, "below_conduction_band_in_HSE06_eV": 3.73}, {"transition": "(+1/0)", "above_valence_band_eV": {"HSE06": 4.72, "PBE0": 5.12, "r2SCAN": 3.97, "r2SCAN_in_the_large_cell": 3.98}, "below_conduction_band_in_HSE06_eV": 3.38}, {"transition": "(0/-3)", "above_valence_band_eV": {"HSE06": 5.42, "PBE0": 5.81, "r2SCAN": 4.58, "r2SCAN_in_the_large_cell": 4.56}, "below_conduction_band_in_HSE06_eV": 2.68}, {"transition": "(-3/-4)", "above_valence_band_eV": {"HSE06": 6.58, "PBE0": 6.96, "r2SCAN": 5.9, "r2SCAN_in_the_large_cell": 5.94}, "below_conduction_band_in_HSE06_eV": 1.52}], "levels_of_metastable_charges_between": [{"transition": "(0/-1)", "above_valence_band_eV": {"HSE06": 5.63, "r2SCAN": 4.65}, "below_conduction_band_in_HSE06_eV": 2.48}, {"transition": "(-1/-2)", "above_valence_band_eV": {"HSE06": 5.29, "r2SCAN": 4.48}, "below_conduction_band_in_HSE06_eV": 2.81}, {"transition": "(-2/-3)", "above_valence_band_eV": {"HSE06": 5.35, "r2SCAN": 4.6}, "below_conduction_band_in_HSE06_eV": 2.76}], "parts_alone": {"C_Al": {"stable_charges_in_HSE06": [3, 2, 1, 0, -1, -3], "charge_transition_levels": [{"transition": "(+3/+2)", "above_valence_band_eV": {"HSE06": 0.26, "PBE0": 0.63, "r2SCAN": -0.33, "r2SCAN_in_the_large_cell": -0.34}, "below_conduction_band_in_HSE06_eV": 7.85}, {"transition": "(+2/+1)", "above_valence_band_eV": {"HSE06": 0.6, "PBE0": 0.98, "r2SCAN": 0.0, "r2SCAN_in_the_large_cell": 0.03}, "below_conduction_band_in_HSE06_eV": 7.51}, {"transition": "(+1/0)", "above_valence_band_eV": {"HSE06": 4.75, "PBE0": 5.13, "r2SCAN": 3.79, "r2SCAN_in_the_large_cell": 3.77}, "below_conduction_band_in_HSE06_eV": 3.36}, {"transition": "(0/-1)", "above_valence_band_eV": {"HSE06": 5.03, "PBE0": 5.42, "r2SCAN": 4.3, "r2SCAN_in_the_large_cell": 4.29}, "below_conduction_band_in_HSE06_eV": 3.08}, {"transition": "(-1/-3)", "above_valence_band_eV": {"HSE06": 6.09, "PBE0": 6.47, "r2SCAN": 5.21, "r2SCAN_in_the_large_cell": 5.21}, "below_conduction_band_in_HSE06_eV": 2.02}], "levels_of_metastable_charges_between": [{"transition": "(-1/-2)", "above_valence_band_eV": {"HSE06": 6.22, "PBE0": 6.6, "r2SCAN": 5.25, "r2SCAN_in_the_large_cell": 5.25}, "below_conduction_band_in_HSE06_eV": 1.89}, {"transition": "(-2/-3)", "above_valence_band_eV": {"HSE06": 5.96, "PBE0": 6.34, "r2SCAN": 5.16, "r2SCAN_in_the_large_cell": 5.16}, "below_conduction_band_in_HSE06_eV": 2.15}]}, "F_O": {"stable_charges_in_HSE06": [1, -1], "charge_transition_levels": [{"transition": "(+1/-1)", "above_valence_band_eV": {"HSE06": 7.52, "PBE0": 7.9, "r2SCAN": 6.78, "r2SCAN_in_the_large_cell": 6.79}, "below_conduction_band_in_HSE06_eV": 0.59}], "levels_of_metastable_charges_between": [{"transition": "(+1/0)", "above_valence_band_eV": {"HSE06": 8.04, "PBE0": 8.44, "r2SCAN": 7.26, "r2SCAN_in_the_large_cell": 7.25}, "below_conduction_band_in_HSE06_eV": 0.06}, {"transition": "(0/-1)", "above_valence_band_eV": {"HSE06": 7.0, "PBE0": 7.37, "r2SCAN": 6.31, "r2SCAN_in_the_large_cell": 6.32}, "below_conduction_band_in_HSE06_eV": 1.11}]}}, "states": [{"method": "HSE06", "charge": 4, "stable_for_fermi_levels_eV": null, "net_spin_μB": 2, "structure": "One F lies on a 4-fold site of O, with 3 Al at 1.89 to 2.14 Å. One C lies 0.77 Å from a 6-fold site of Al, with 3 O at 1.29 Å. Those two atoms are 2.70 Å apart. Its largest moments, in μB, are 0.73 on O, 0.65 on O, 0.31 on O and 0.21 on O.", "energy_eV": {"HSE06": 47.368}, "of_which_Kumagai_Oba_correction_eV": 2.346}, {"method": "HSE06", "charge": 3, "stable_for_fermi_levels_eV": [0.0, 0.23], "net_spin_μB": 1, "structure": "One C lies 0.82 Å from a 6-fold site of Al, with 3 O at 1.29 Å. One F lies on a 4-fold site of O, with 3 Al at 1.86 to 2.17 Å. Those two atoms are 2.74 Å apart. Its largest moments, in μB, are 0.75 on O.", "energy_eV": {"HSE06": 47.071}, "of_which_Kumagai_Oba_correction_eV": 1.3, "nearest_atoms": ["C -0.41 0.69 1.11", "F 0.41 -0.69 -1.11", "O 0.88 0.68 1.14", "O -1.06 1.80 1.12", "O -1.06 -0.43 1.09", "Al 2.03 -0.76 -0.20", "Al -0.44 -2.13 -1.95", "Al -0.42 0.81 -2.44", "O -1.12 -0.76 -3.17", "O 1.04 -2.07 -3.21", "O -2.01 0.66 -1.24"]}, {"method": "HSE06", "charge": 2, "stable_for_fermi_levels_eV": [0.23, 4.38], "net_spin_μB": 0, "structure": "One C lies 0.85 Å from a 6-fold site of Al, with 3 O at 1.29 Å. One F lies on a 4-fold site of O, with 3 Al at 1.85 to 2.13 Å. Those two atoms are 2.76 Å apart.", "energy_eV": {"HSE06": 47.302}, "of_which_Kumagai_Oba_correction_eV": 0.551, "nearest_atoms": ["C 0.40 -0.70 1.12", "F -0.40 0.70 -1.12", "O 1.04 -1.82 1.15", "O -0.89 -0.70 1.12", "O 1.03 0.42 1.12", "Al 0.36 2.13 -0.21", "Al -2.07 0.67 -1.98", "Al 0.45 -0.82 -2.34", "O -1.24 -0.57 -3.21", "O -1.28 1.93 -3.23"]}, {"method": "HSE06", "charge": 1, "stable_for_fermi_levels_eV": [4.38, 4.72], "net_spin_μB": 1, "structure": "One C lies between the sites, with 3 O at 1.38 to 1.39 Å. One F lies on a 4-fold site of O, with 3 Al at 1.85 to 2.10 Å. A 6-fold site of Al is empty, 1.10 Å from the C and 2.13 Å from the F. Those two atoms are 2.97 Å apart. Its largest moments, in μB, are 0.66 on C.", "energy_eV": {"HSE06": 51.681}, "of_which_Kumagai_Oba_correction_eV": 0.113, "nearest_atoms": ["C 0.27 -0.46 1.20", "F -0.53 0.93 -1.30", "O -1.09 -0.50 0.97", "O 0.99 -1.62 0.99", "O 0.91 0.76 0.97", "Al 0.26 2.30 -0.35", "Al -2.20 0.91 -2.16", "O 1.77 -0.46 -1.36", "Al 0.33 -0.57 -2.50", "O -0.50 -1.78 -1.38", "O -1.37 -0.33 -3.38", "O 1.95 -0.37 3.15", "O -0.66 0.95 3.15", "O -0.50 -1.97 3.15", "O -1.41 2.17 -3.40"], "next_state_found": {"method": "HSE06", "higher_by_eV": {"HSE06": 0.06}, "net_spin_μB": 1, "structure": "One C lies 0.74 Å from a 6-fold site of Al, with 3 O at 1.35 to 1.42 Å. One F lies on a 4-fold site of O, with 3 Al at 1.83 to 2.07 Å. Those two atoms are 2.62 Å apart. Its largest moments, in μB, are 0.70 on C."}}, {"method": "HSE06", "charge": 0, "stable_for_fermi_levels_eV": [4.72, 5.42], "net_spin_μB": 0, "structure": "One C lies between the sites, with 3 O at 1.47 to 1.49 Å and 1 Al at 2.10 Å. One F lies on a 4-fold site of O, with 3 Al at 1.84 to 2.10 Å. A 6-fold site of Al is empty, 1.43 Å from the C and 2.12 Å from the F. Those two atoms are 3.24 Å apart.", "energy_eV": {"HSE06": 56.406}, "of_which_Kumagai_Oba_correction_eV": 0, "nearest_atoms": ["C 0.27 -0.46 1.42", "F -0.53 0.92 -1.41", "O -1.12 -0.52 0.93", "O 1.03 -1.63 0.95", "O 0.90 0.81 0.94", "Al 0.26 2.27 -0.43", "Al -2.19 0.91 -2.27", "O 1.77 -0.44 -1.47", "Al 0.33 -0.56 -2.61", "Al 0.27 -0.46 3.52", "O -0.49 -1.77 -1.49", "O -0.55 -2.07 3.08", "O -0.72 1.06 3.09", "O 2.08 -0.36 3.08", "O -1.37 -0.33 -3.50"], "next_state_found": {"method": "HSE06", "higher_by_eV": {"HSE06": 0.17}, "net_spin_μB": 0, "structure": "One C lies between the sites, with 2 O at 1.33 to 1.35 Å and 1 Al at 2.27 Å. One F lies on a 4-fold site of O, with 3 Al at 1.85 to 2.03 Å, 1 C at 2.31 Å and 1 O at 2.40 Å. A 6-fold site of Al is empty, 1.50 Å from the C and 2.03 Å from the F. Those two atoms are 2.31 Å apart."}}, {"method": "HSE06", "charge": -1, "stable_for_fermi_levels_eV": null, "net_spin_μB": 1, "structure": "One C lies between the sites, with 2 O at 1.44 to 1.48 Å and 1 Al at 2.12 Å. One F lies 0.35 Å from a 4-fold site of O, with 3 Al at 1.83 to 2.00 Å, 1 C at 2.33 Å and 1 O at 2.33 Å. A 6-fold site of Al is empty, 1.38 Å from the C and 2.15 Å from the F. Those two atoms are 2.33 Å apart. Its largest moments, in μB, are 0.74 on C.", "energy_eV": {"HSE06": 62.034}, "of_which_Kumagai_Oba_correction_eV": 0.233}, {"method": "HSE06", "charge": -2, "stable_for_fermi_levels_eV": null, "net_spin_μB": 2, "structure": "One O lies 0.90 Å from a 6-fold site of Al, with 1 C at 1.23 Å, 1 F at 2.18 Å, 6 O at 2.31 to 2.85 Å and 4 Al at 2.59 to 2.96 Å. One C lies on a 4-fold site of O, with 1 O at 1.23 Å and 3 Al at 1.94 to 2.02 Å. One F lies 0.36 Å from a 4-fold site of O, with 3 Al at 1.79 to 2.00 Å and 2 O at 2.18 to 2.32 Å. Its largest moments, in μB, are 0.76 on O, 0.71 on C, 0.11 on Al, 0.10 on Al and 0.10 on Al.", "energy_eV": {"HSE06": 67.326}, "of_which_Kumagai_Oba_correction_eV": 0.778}, {"method": "HSE06", "charge": -3, "stable_for_fermi_levels_eV": [5.42, 6.58], "net_spin_μB": 1, "structure": "One C lies on a 4-fold site of O, with 1 F at 1.33 Å and 3 Al at 1.91 to 2.05 Å. One F lies 0.84 Å from a 6-fold site of Al, with 1 C at 1.33 Å, 6 O at 2.23 to 2.76 Å and 3 Al at 2.66 to 2.82 Å. Those two atoms are 1.33 Å apart. Its largest moments, in μB, are 0.63 on C, 0.12 on F and 0.10 on Al.", "energy_eV": {"HSE06": 72.674}, "of_which_Kumagai_Oba_correction_eV": 1.693, "nearest_atoms": ["C -0.32 0.59 0.00", "F 0.32 -0.59 0.00", "Al -1.96 0.41 0.97", "Al 0.57 1.72 -1.30", "Al 0.48 1.86 1.39", "O -0.60 -2.61 0.13", "O 2.49 -1.10 0.14", "O -0.23 3.15 0.13"], "next_state_found": {"method": "HSE06", "higher_by_eV": {"HSE06": 1.65}, "net_spin_μB": 1, "structure": "One O lies between the sites, with 1 C at 1.31 Å, 1 F at 2.16 Å, 5 O at 2.39 to 2.77 Å and 5 Al at 2.45 to 2.88 Å. One C lies on a 4-fold site of O, with 1 O at 1.31 Å and 3 Al at 1.88 to 1.95 Å. One F lies 0.45 Å from a 4-fold site of O, with 3 Al at 1.77 to 2.00 Å and 2 O at 2.16 to 2.30 Å. A 6-fold site of Al is empty, 1.00 Å from the O, 1.87 Å from the C and 2.23 Å from the F. Its largest moments, in μB, are 0.41 on O and 0.35 on C."}}, {"method": "HSE06", "charge": -4, "stable_for_fermi_levels_eV": [6.58, 8.11], "net_spin_μB": 0, "structure": "One C lies on a 4-fold site of O, with 1 F at 1.42 Å and 3 Al at 1.85 to 1.91 Å. One F lies 0.92 Å from a 6-fold site of Al, with 1 C at 1.42 Å, 6 O at 2.24 to 2.75 Å and 4 Al at 2.62 to 2.84 Å. Those two atoms are 1.42 Å apart.", "energy_eV": {"HSE06": 79.255}, "of_which_Kumagai_Oba_correction_eV": 2.921, "nearest_atoms": ["C -0.32 -0.63 0.01", "F 0.32 0.63 -0.01", "Al -1.95 -0.39 -0.81", "Al 0.53 -1.65 1.35", "Al 0.40 -1.79 -1.32", "O -0.64 2.66 -0.05", "O 2.51 1.12 -0.05", "O -0.27 -3.17 -0.05"]}], "search": {"charges_tried": [-6, -5, -4, -3, -2, -1, 0, 1, 2, 3, 4, 5, 6], "r2SCAN_relaxations_in_the_small_cell": 789, "r2SCAN_relaxations_in_the_main_cell": 65, "HSE06_relaxations": 23}, "host_crystal": {"lattice": "relaxed in r²SCAN", "primitive_cell_Å": ["-4.7587 0.0000 0.0000", "2.3794 -4.1212 0.0000", "-2.3794 1.3737 4.3315"], "atoms_Å": ["Al -4.7587 0.0000 1.9243", "Al 0.0000 -2.7474 2.4072", "Al -2.3794 -1.3737 0.2415", "Al -2.3794 -1.3737 4.0901", "O -3.3008 0.0000 3.2487", "O -1.4579 -2.7474 1.0829", "O -3.1083 -2.8586 3.2487", "O -1.6504 0.1112 1.0829", "O -0.7289 -1.2626 3.2487", "O -4.0298 -1.4849 1.0829"], "static_permittivity_in_r2SCAN_xx_yy_zz": [9.3, 9.3, 11.3], "supercells": {"small": {"atoms": 80, "nearest_image_Å": 9.5}, "main": {"atoms": 190, "nearest_image_Å": 12.7, "matrix": [[-2, -3, -1], [0, 2, -1], [3, 0, -1]], "k_point": [0.23, -0.23, -0.25]}, "large": {"atoms": 380, "nearest_image_Å": 16.1}}}, "notes_on_the_results": {"notes_with_values_in_HSE06_unless_they_name_another_method": ["C_Al–F_O(-3) has rearranged so that the C lies 0.15 Å from a site of O, so its binding and levels aren't those of a plain pair on nearest sites.", "C_Al–F_O(-4) is metastable: in r²SCAN the same atoms are 0.25 eV lower as another defect, which isn't counted and wasn't itself searched. There: One Al lies between the sites, with 1 F at 1.79 Å, 5 O at 1.85 to 2.21 Å and 1 C at 2.24 Å. One C lies on a 4-fold site of O, with 1 F at 1.49 Å and 4 Al at 1.88 to 2.24 Å. One F lies 0.54 Å from a 6-fold site of Al, with 1 C at 1.49 Å, 1 Al at 1.79 Å and 2 O at 2.18 to 2.22 Å. A 6-fold site of Al is empty, 1.74 Å from the Al, 3.56 Å from the C and 3.51 Å from the F.", "C_Al–F_O(-4) has rearranged so that the C lies 0.14 Å from a site of O, so its binding and levels aren't those of a plain pair on nearest sites.", "C_Al–F_O(-4) has a charge correction of 2.9 eV, so its energy is less sure.", "In r²SCAN, at some Fermi levels, the atoms of C_Al–F_O are lower as another defect of charge -1, which isn't counted. There: One O lies 0.64 Å from a 6-fold site of Al, with 1 C at 1.17 Å, 1 F at 2.21 Å, 6 O at 2.30 to 2.96 Å and 4 Al at 2.59 to 2.92 Å. One C lies on a 4-fold site of O, with 1 O at 1.17 Å and 3 Al at 1.98 to 2.19 Å. One F lies on a 4-fold site of O, with 3 Al at 1.81 to 2.04 Å and 1 O at 2.21 Å. Its largest moments, in μB, are 0.37 on O and 0.34 on C.", "C_Al(-3) has another spin within 0.1 eV, so its spin is undecided.", "C_Al(-3) has more of the host's atoms off their sites than at +1, so its further carriers may be held by the rearranged host as much as by the defect.", "C_Al(-5) has a state in which atoms of the host have left their sites, which isn't counted, whether the host or a guest holds the further electrons. It would lie under the more positive charges for a Fermi level above 6.60 eV.", "C_Al(-4) has a state in which atoms of the host have left their sites, which isn't counted, whether the host or a guest holds the further electrons. It would lie under the more positive charges for a Fermi level above 6.11 eV."]}, "run_times": ["search of many r²SCAN relaxations, four at a time, in the small cell, 17 runs (80 atoms): 399 to 1,435 s each on 16 vCPUs (AMD EPYC).", "r²SCAN relaxation, in the main cell, 72 runs: 32 to 306 s each on 8 vCPUs (AMD EPYC, Intel Xeon).", "HSE06 band edges, in the primitive cell (10 atoms): 9 s on 32 vCPUs (AMD EPYC).", "r²SCAN band edges, in the primitive cell, 2 runs (10 atoms): 8 to 29 s each on 32 vCPUs (AMD EPYC).", "HSE06 relaxation, in the main cell, 24 runs: 5 to 17 s each on one H100.", "r²SCAN relaxation, in the large cell: 32 s on 32 vCPUs (AMD EPYC).", "r²SCAN relaxation, in the large cell, 6 runs: 6 to 10 s each on one H100.", "PBE0 relaxation, in the main cell, 7 runs: 5 to 13 s each on one H100.", "PBE0 band edges, in the primitive cell (10 atoms): 10 s on 32 vCPUs (AMD EPYC)."]}